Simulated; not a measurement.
{"formula": "Tl3CaPu2S6", "space_group": "C2/m", "property": "Bader charges", "method": {"name": "r²SCAN+rVV10, with Bader's analysis of the density", "program": "our DFT code", "known_error": "In our tests on over 100 crystals, our DFT code's and VASP's mean charges of an element differed by 0.01 e in the median, and by about 0.3 e at most, in perchlorates, where our DFT code's match a calculation with all the electrons."}, "notes": ["A Bader charge is not an oxidation state: in a salt it's usually smaller, and in an alloy it also counts how the atoms share the space.", "Our own script averages the atoms' charges, and gives any maximum of the density on a bond between two like atoms of a non-metal or metalloid to those atoms.", "The values leave out spin–orbit coupling.", "The remaining notes are on the crystal's structure and ground state.", "A partly filled 5f shell has several states in r²SCAN, and a calculation can end in one that is up to 0.1 eV per atom above the lowest, with another gap and another ranking of the magnetic orders.", "r²SCAN puts the filled 5f levels of plutonium too high and the empty ones too low, so the real gap may be much wider than r²SCAN's.", "With spin–orbit coupling a gap in r²SCAN+rVV10 is usually too narrow, so it needn't be nearer the real one than the gap without.", "r²SCAN+rVV10 can choose the wrong magnetic order, or give one to a crystal that really has none."], "caution": "The crystal's structure or ground state is in some doubt; see the notes after the results.", "structure": {"cell": {"a": 7.055, "b": 12.162, "c": 7.731, "beta": 107.45}, "sites": [["Tl", "2a", 0, 0, 0], ["Tl", "4g", 0, 0.3372, 0], ["Ca", "2d", 0, 0.5, 0.5], ["Pu", "4h", 0, 0.1669, 0.5], ["S", "4i", 0.2215, 0, 0.6966], ["S", "8j", 0.2402, 0.3274, 0.7035]], "relaxed_in": "r²SCAN+rVV10", "starting_structure": "a calculated one from the Alexandria database"}, "values": {"mean_charges_e": {"Tl": 0.6, "Ca": 1.51, "Pu": 1.9, "S": -1.18}, "mean_basin_volumes_Å3": {"Tl": 29.9, "Ca": 13.5, "Pu": 19.6, "S": 29.0}}, "ground_state": {"method": "r²SCAN+rVV10", "program": "our DFT code", "energy_above_hull_meV_per_atom": 3, "magnetic_order": "antiferromagnetic"}, "notes_on_the_results": {"notes": ["The remaining notes are on the crystal's structure and ground state.", "The ground state's moments on plutonium are the spins alone, without the orbital moments that spin–orbit coupling brings. The real moments on plutonium, and their order, may be quite different, or they may vanish.", "In its magnetic order, a distortion shifts atoms by up to 0.02 Å, which is averaged out in the structure that is given."]}, "run_times": {"this_property": ["Our DFT code, r²SCAN+rVV10 single point with Bader charges, with its SCF unconverged (48 atoms, 80 k-points, spin-polarised): 18 min on 16 vCPUs (Intel Xeon).", "Our DFT code, r²SCAN+rVV10 single point with Bader charges (48 atoms, 80 k-points, spin-polarised): 30 min on 32 vCPUs (Intel Xeon).", "Together these used 21 vCPU-hours."]}}